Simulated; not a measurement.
{"formula": "BaRh6Si4", "space_group": "P-6m2", "property": "Bader charges", "method": {"name": "r²SCAN, with Bader's analysis of the density", "program": "our DFT code", "known_error": "In our tests on over 100 crystals, our DFT code's and VASP's mean charges of an element differed by 0.01 e in the median, and by about 0.3 e at most, in perchlorates, where our DFT code's match a calculation with all the electrons."}, "notes": ["Sites are numbered by element in the order of the structure's list, and are given only where an element's atoms differ by 0.05 e or more.", "A Bader charge is not an oxidation state: in a salt it's usually smaller, and in an alloy it also counts how the atoms share the space.", "Our own script averages the atoms' charges, and gives any maximum of the density on a bond between two like atoms of a non-metal or metalloid to those atoms.", "Electrons between the atoms, as in an electride, count as an atom's unless the density has a maximum there."], "structure": {"cell": {"a": 7.102, "c": 3.801}, "sites": [["Ba", "1a", 0, 0, 0], ["Rh", "3j", 0.5333, 0.4667, 0], ["Rh", "3k", 0.203, 0.797, 0.5], ["Si", "1c", "1/3", "2/3", 0], ["Si", "3k", 0.7924, 0.2076, 0.5]], "relaxed_in": "r²SCAN", "starting_structure": "a calculated one from the Open Quantum Materials Database"}, "values": {"mean_charges_e": {"Ba": 1.17, "Rh": -0.59, "Si": 0.6}, "charges_of_unlike_sites_e": {"Rh1": -0.64, "Rh2": -0.55, "Si1": 0.9, "Si2": 0.49}, "mean_basin_volumes_Å3": {"Ba": 20.6, "Rh": 16.6, "Si": 11.4}}, "ground_state": {"method": "r²SCAN", "program": "our DFT code", "energy_above_hull_meV_per_atom": 35, "magnetic_order": "none"}, "run_times": {"this_property": ["Our DFT code, r²SCAN single point with Bader charges (11 atoms, 637 k-points): 43 s on 4 vCPUs (AMD EPYC)."]}}